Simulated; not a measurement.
{"formula": "Sr2SnGe", "space_group": "Amm2", "property": "orbital make-up of the electronic states", "method": {"name": "r²SCAN, with Löwdin's projections of the states", "program": "our DFT code", "known_error": "In our tests on 61 crystals, our DFT code and VASP agreed within 0.05 eV on a centre and 1 point on a share nine times in ten, but another choice of orbitals often changes a share by 10 to 60% of itself, and typically moves a centre by 0.1 eV, or by 0.3 for an early metal's d and 0.7 for a metal's p."}, "notes": ["Our DFT code projects the states on free atoms' orbitals, made orthogonal by Löwdin's method, and our own script averages over energy, so counts and shares are approximate.", "A shell's centre is the mean energy of the middle 80% of its filled states, over all its element's atoms, and its marks are the means around their 10% and 90% points. Its count includes its share of the bonds, so a formally empty shell has one too.", "Energies are from the Fermi level, and states are counted down to −17 eV. A shell may have gaps between its marks, so its centre is a mean and needn't be a level. Weight in a distant band can pull a mark far out, and the centre too.", "Densities of states are of both spins, and are converged to about 5%, except beside narrow peaks and in dips. Those at the Fermi level are averaged over about 0.1 eV, so beside a steep edge they take in its tail.", "The rest of the states lies in shells that aren't named, such as most elements' outer s, or in no orbital, as between the atoms. Most metals' empty p shells aren't projected on, so their neighbours' counts and shares take in part of that weight.", "The empty d shell of Sr is projected on for the shares, and not for the counts.", "The d shell of Sr is wide enough to take in part of the neighbours' states, so its weight at the Fermi level can be too high.", "These states are calculated without spin–orbit coupling, which would split Sn 5p."], "values": {"filled_shells": {"Sn 5s": {"electrons_per_atom": 1.6, "centre_eV": -7.49, "lower_mark_eV": -9.8, "upper_mark_eV": -4.9}, "Sn 5p": {"electrons_per_atom": 3.5, "centre_eV": -2.25, "lower_mark_eV": -5.3, "upper_mark_eV": -1.0}, "Ge 4s": {"electrons_per_atom": 1.6, "centre_eV": -8.39, "lower_mark_eV": -9.9, "upper_mark_eV": -5.1}, "Ge 4p": {"electrons_per_atom": 3.6, "centre_eV": -2.22, "lower_mark_eV": -4.9, "upper_mark_eV": -1.0}}, "states_at_the_fermi_level_per_eV_per_atom": 0.32, "mean_states_per_eV_per_atom_in_ranges_from_the_fermi_level": {"−1.5 to 0 eV": 0.35, "−0.3 to 0 eV": 0.26, "0 to 0.3 eV": 0.48, "0 to 1.5 eV": 0.59}, "shares_at_the_fermi_level_percent": {"Sr 4d": 55, "Ge 4p": 17, "Sn 5p": 15, "Ge 4s": 3, "Sn 5s": 2, "the rest": 9}, "states_at_the_fermi_level_per_eV_per_atom_of_its_element": {"Sr 4d": 0.35, "Sn 5s": 0.027, "Sn 5p": 0.19, "Ge 4s": 0.032, "Ge 4p": 0.21}}, "structure": {"cell": {"a": 4.356, "b": 4.982, "c": 11.752}, "sites": [["Sr", "2a", 0, 0, 0], ["Sr", "2b", 0.5, 0, 0.2734], ["Sn", "2a", 0, 0, 0.7064], ["Ge", "2b", 0.5, 0, 0.5567]], "relaxed_in": "r²SCAN", "starting_structure": "a calculated one from the Open Quantum Materials Database"}, "ground_state": {"method": "r²SCAN", "program": "our DFT code", "energy_above_hull_meV_per_atom": 17, "magnetic_order": "none"}, "notes_on_the_results": {"notes": ["Within 1.5 eV of the Fermi level the density of states, per eV and atom and averaged over about 0.1 eV, is highest (0.70) at +0.45 eV. Within 1.5 eV of the Fermi level it is lowest (0.17) at −0.45 eV."]}, "run_times": {"this_property": ["Our DFT code, r²SCAN single point with density of states, 2 runs (4 atoms, 8×8×8 k-mesh, 2,940-point k-mesh for the density of states): 19 to 23 s each on 16 vCPUs (AMD EPYC).", "Of these, the runs added for the analysis of the shells (methods run: r²SCAN) used 6.1 vCPU-minutes.", "Of these, the runs added for the analysis of the Fermi level (methods run: r²SCAN) used 5.1 vCPU-minutes.", "A calculation may also rest on runs that weren't added for it."]}}